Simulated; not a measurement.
{"formula": "CrNiAs", "space_group": "P-62m", "property": "electric field gradients and quadrupole couplings", "method": {"name": "r²SCAN", "program": "our DFT code", "known_error": "In our tests on 74 crystals, none a known magnet or with a U, 83 quadrupole couplings lay typically 10% from the measured ones, but small ones can be far off, and in four salts with nearly degenerate d orbitals Fe's Mössbauer splittings were mostly 1.6 to 3 times too large."}, "notes": ["The gradients are for atoms at rest. Vzz is the tensor's principal value of largest size. A coupling is the size of eQVzz/h, for the isotope's tabulated quadrupole moment Q (Stone, IAEA, INDC(NDS)-0833, 2021). A site's number counts its element's sites in the structure's order.", "The gradient at Ni is less sure than the known error says. In our repeats of gradients over 0.3 × 10²¹ V/m² that passed our other checks, our DFT code's and VASP's sizes differed by over a quarter at 17 of 48 sites of Ni and 12 of 44 of Ir, against 4% of all others.", "The gradients are those of the magnetic state, whose order, uneven filling of the orbitals or slight distortion can give a site a gradient or an asymmetry that the structure's symmetry forbids. Where it makes a site's atoms differ, the largest is given. An NQR line leaves out the hyperfine field of that order, which would split it.", "The remaining notes are on the crystal's structure and ground state.", "r²SCAN can give a metal moments that are too large, or that the real one lacks, and can choose the wrong order.", "r²SCAN's large moments on Cr made several metals' volumes over 5% too large in our tests."], "caution": "Some of these results are doubtful; see the notes after them.", "values": {"sites": {"Cr": {"Vzz_1e21_V_per_m2": 1.07, "asymmetry": 0.56, "isotope": "53Cr", "quadrupole_coupling_size_MHz": 3.89, "highest_NQR_line_MHz": 2.04}, "Ni": {"Vzz_1e21_V_per_m2": 0.94, "asymmetry": 0.13, "isotope": "61Ni", "quadrupole_coupling_size_MHz": 3.68, "highest_NQR_line_MHz": 1.85}, "As1": {"Vzz_1e21_V_per_m2": 1.52, "asymmetry": 0.0, "Vzz_axis": "along c", "isotope": "75As", "quadrupole_coupling_size_MHz": 11.4, "highest_NQR_line_MHz": 5.7}, "As2": {"Vzz_1e21_V_per_m2": -1.12, "asymmetry": 0.0, "Vzz_axis": "along c", "isotope": "75As", "quadrupole_coupling_size_MHz": 8.39, "highest_NQR_line_MHz": 4.19}}}, "structure": {"cell": {"a": 6.203, "c": 3.639}, "sites": [["Cr", "3f", 0.4064, 0, 0], ["Ni", "3g", 0.746, 0, 0.5], ["As", "1a", 0, 0, 0], ["As", "2d", "1/3", "2/3", 0.5]], "relaxed_in": "r²SCAN", "starting_structure": "a measured one from the Crystallography Open Database"}, "ground_state": {"method": "r²SCAN", "program": "our DFT code", "energy_above_hull_meV_per_atom": 0, "magnetic_order": "ferromagnetic"}, "notes_on_the_results": {"notes": ["By Löwdin's projections, As1's p orbital along the axis of Vzz holds 1.32 electrons, and the two across it 1.34 each on average; As2's p orbital along the axis of Vzz holds 1.34 electrons, and the two across it 1.33 each on average. These counts move charge from anions to cations, so they compare only between sites with like neighbours, and to about 0.03 electron. So small an imbalance says little about the gradient.", "At Cr and Ni, a coarser mesh of k-points may change the gradient by up to a quarter, or by 0.04 × 10²¹ V/m² where it is small."]}, "run_times": {"this_property": ["Our DFT code, r²SCAN single point with electric field gradients, 2 runs (9 atoms, spin-polarised): 52 s (1,800 k-points) and 67 s (3,718 k-points) on 16 vCPUs (AMD EPYC).", "Our DFT code, r²SCAN single point (9 atoms, 896 k-points, spin-polarised): 74 s on 4 vCPUs (AMD EPYC).", "Together these used 37 vCPU-minutes."]}}